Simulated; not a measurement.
{"formula": "ZnScInF6", "space_group": "P312", "property": "electric field gradients and quadrupole couplings", "method": {"name": "r²SCAN", "program": "dft", "known_error": "In our tests on 74 crystals, 83 quadrupole couplings of various elements lay typically 10% from the measured ones, and within 25% four times in five, though small ones can be far off."}, "notes": ["The gradients are for atoms at rest. Vzz is the tensor's principal value of largest size. A coupling is the size of eQVzz/h, for the isotope's tabulated quadrupole moment Q (Stone, IAEA, INDC(NDS)-0833, 2021).", "Spin–orbit coupling is left out, which can move the gradients at and beside In. In our tests it moved some heavy elements' by next to nothing, and Bi's in Bi₂Se₃ by over half.", "The remaining notes are on the crystal's structure and ground state.", "The gap of a halide in r²SCAN is typically 25 to 35% too narrow, by our tests."], "caution": "Some of these results are doubtful; see the notes after them.", "values": {"sites": {"Zn": {"Vzz_1e21_V_per_m2": 0.85, "asymmetry": 0.0, "isotope": "67Zn", "quadrupole_coupling_size_MHz": 2.49, "highest_NQR_line_MHz": 0.748}, "Sc": {"Vzz_1e21_V_per_m2": 1.24, "asymmetry": 0.0, "isotope": "45Sc", "quadrupole_coupling_size_MHz": 6.57, "highest_NQR_line_MHz": 1.41}, "In": {"Vzz_1e21_V_per_m2": -1.68, "asymmetry": 0.0, "Vzz_axis": "along c", "isotope": "115In", "quadrupole_coupling_size_MHz": 31.3, "highest_NQR_line_MHz": 5.22}, "F": {"Vzz_1e21_V_per_m2": -3.76, "asymmetry": 0.99}}}, "structure": {"cell": {"a": 5.464, "c": 5.86}, "sites": [["Zn", "1a", 0, 0, 0], ["Sc", "1c", "1/3", "2/3", 0], ["In", "1f", "2/3", "1/3", 0.5], ["F", "6l", 0.0497, 0.3352, 0.811]], "relaxed_in": "r²SCAN", "starting_structure": "a calculated one from the Alexandria database"}, "ground_state": {"method": "r²SCAN", "program": "dft", "energy_above_hull_meV_per_atom": 67, "magnetic_order": "none"}, "notes_on_the_results": {"notes": ["By Löwdin's projections, In's p orbital along the axis of Vzz holds 0.18 electrons, and the two across it 0.14 each on average. These counts move charge from anions to cations, so they compare only between sites with like neighbours, and to about 0.03 electron. In our tests an imbalance of under 0.2 electron followed the gradient poorly.", "Where the asymmetry is near 1, Vzz's sign and axis say little."]}, "run_times": {"this_property": ["r²SCAN single point with electric field gradients (9 atoms, 7×7×7 k-mesh): 13 s on 4 vCPUs (AMD EPYC).", "r²SCAN single point (9 atoms, 7×7×7 k-mesh): 16 s on 4 vCPUs (AMD EPYC).", "Together these used 1.9 vCPU-minutes."]}}